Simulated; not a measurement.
{"formula": "PbPt2O4", "space_group": "P-1", "property": "surface energy and work function", "of": {"face": "(1 0 -1)", "terminations": ["half a plane of Pb, with O at 0.35 Å beneath it as cut", "half a plane of Pb, with O at 0.18 Å beneath it as cut"]}, "method": {"name": "r²SCAN on a slab", "program": "dft", "known_error": "In our r²SCAN tests, work functions were 0.2 eV too low on average and up to 0.7 (37 faces of 16 crystals), and five elements' mean surface energies within 21% of measurement; compounds' are untested."}, "notes": ["The surface stress is rough: in our test on one face of a metal, it went from 0.8 to 1.9 N/m with the mesh and the thickness.", "The cut leaves half of one plane on each side, and a face that ends in a whole plane can have very different values.", "The cut breaks 9.7 Pb–O (2.40 to 2.71 Å) and 4.9 Pt–O (2.00 Å) bonds per nm², besides 3.6 Pb–O (2.78 Å) contacts, for the two new faces together.", "The slab's two sides differ, so its energy and stress are their means, and any pair of numbers is in the order of the terminations.", "The slab is bare and stoichiometric. A learned potential (PET-OMat) chose its cut and starting positions, from which r²SCAN relaxed it, with its middle held. A reconstruction may have been missed, and no other thickness was tried.", "The values leave out spin–orbit coupling."], "caution": "Some of these results are doubtful; see the notes after them.", "values": {"mean_surface_energy_J_per_m2": 1.21, "work_function_eV": [5.2, 5.42], "mean_tensile_surface_stress_averaged_over_directions_N_per_m": 0.9, "outer_atoms_move_out_from_slab_middle_A": [{"Pb": -0.46}, {"Pb": -0.09}]}, "structure": {"cell": {"a": 5.598, "b": 6.144, "c": 6.684, "alpha": 115.55, "beta": 96.9, "gamma": 109.07}, "sites": [["Pb", "2i", 0.3582, 0.7487, 0.6409], ["Pt", "1a", 0, 0, 0], ["Pt", "1b", 0, 0, 0.5], ["Pt", "1c", 0, 0.5, 0], ["Pt", "1e", 0.5, 0.5, 0], ["O", "2i", 0.0187, 0.36, 0.2233], ["O", "2i", 0.1324, 0.8945, 0.2238], ["O", "2i", 0.3344, 0.3349, 0.6578], ["O", "2i", 0.3731, 0.1563, 0.9962]], "relaxed_in": "r²SCAN", "starting_structure": "a calculated one from the Materials Project", "slab": {"atoms": 84, "thickness_A": 13.6, "surface_cell": {"a": 6.14, "b": 13.69, "gamma": 77.9}}}, "ground_state": {"method": "r²SCAN", "program": "dft", "energy_above_hull_meV_per_atom": 0, "magnetic_order": "none"}, "notes_on_the_results": {"notes": ["Relaxing forms new Pt–O bonds of 2.06 Å in place of severed ones.", "It moves O atoms by up to 1.1 Å, so the values are of a face that has rearranged, and may no longer end as it was cut.", "Another cut of this face gives 1.13 J/m², as the mean of its two sides.", "The remaining notes are on the crystal's structure and ground state.", "Learned potentials relaxed some other structures of this formula and put them higher, and DFT didn't calculate them, so one may still be lower."]}, "run_times": {"this_property": ["The learned potential PET-OMat, first guess at the structure, which DFT may not use (14 atoms): 11 s on 4 vCPUs (AMD EPYC).", "The learned potential PET-OMat, screening and relaxations of candidate slabs, 3 runs (at most 112 atoms): from 2.2 min (1 face) to 13 min (12 faces) on 16 vCPUs (AMD EPYC), summing to 18 min.", "r²SCAN relaxation in a fixed cell, 4 runs (cell with vacuum): from 74 s (28 atoms, 42 k-points, 6 steps) to 3.6 min (84 atoms, 18 k-points, 10 steps) on 16 vCPUs, summing to 9.3 min.", "r²SCAN relaxation in a fixed cell (42 atoms, 36 k-points, cell with vacuum, 7 steps): 6 s on one H100 GPU.", "r²SCAN single point, 10 runs: from 32 s (28 atoms, 540 k-points) to 4.7 min (84 atoms, 36 k-points, cell with vacuum) on 16 vCPUs, summing to 17 min.", "Together these used 12 vCPU-hours and 6 s of an H100.", "These runs were for 5 cuts of its faces together."]}}